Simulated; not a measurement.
{"formula": "HgNpCl5", "space_group": "P-1", "property": "orbital make-up of the electronic states", "method": {"name": "r²SCAN+rVV10, with Löwdin's projections of the states", "program": "our DFT code", "known_error": "In our tests on 61 crystals, our DFT code and VASP agreed within 0.05 eV on a centre and 1 point on a share nine times in ten, but another choice of orbitals often changes a share by 10 to 60% of itself, and typically moves a centre by 0.1 eV, or by 0.3 for an early metal's d and 0.7 for a metal's p."}, "notes": ["Our DFT code projects the states on free atoms' orbitals, made orthogonal by Löwdin's method, and our own script averages over energy, so counts and shares are approximate.", "A shell's centre is the mean energy of the middle 80% of its filled states, over all its element's atoms, and its marks are the means around their 10% and 90% points. Its count includes its share of the bonds, so a formally empty shell has one too.", "In reality the 5f states of Np are much changed by spin–orbit coupling and by correlation, which are left out, so their figures are only a rough guide.", "The shares of the highest filled and the lowest empty state are means over any states that are degenerate with them. Those within 0.3 eV can differ, since a flatter band nearby can outweigh that state.", "The rest of the states lies in shells that aren't named, such as most elements' outer s, or in no orbital, as between the atoms. Most metals' empty p shells aren't projected on, so their neighbours' counts and shares take in part of that weight.", "The d shell of Np is wide enough to take in part of the neighbours' states, so its weight in the filled states can be too high.", "These states are calculated without spin–orbit coupling, which would split Hg 5d.", "The remaining notes are on the crystal's structure and ground state.", "A partly filled 5f shell has several states in r²SCAN, and a calculation can end in one that is up to 0.1 eV per atom above the lowest, with another gap and another ranking of the magnetic orders.", "The ground state's moments on neptunium are the spins alone, without the orbital moments that spin–orbit coupling brings. The real moments on neptunium, and their order, may be quite different, or they may vanish.", "r²SCAN puts the filled 5f levels of neptunium too high and the empty ones too low, so the real gap may be much wider than r²SCAN's, as it was by 1.5 to 2 eV in our tests of three dioxides.", "r²SCAN+rVV10 can choose the wrong magnetic order, or give one to a crystal that really has none."], "caution": "The crystal's structure or ground state is in some doubt; see the notes after the results.", "values": {"filled_shells": {"Hg 5d": {"electrons_per_atom": 9.9, "centre_eV": -5.51, "lower_mark_eV": -6.6, "upper_mark_eV": -4.5}, "Np 6d": {"electrons_per_atom": 2.1, "centre_eV": null, "lower_mark_eV": null, "upper_mark_eV": -2.0}, "Np 5f": {"electrons_per_atom": 3.9, "centre_eV": -0.83, "lower_mark_eV": -2.3, "upper_mark_eV": -0.1}, "Cl 3p": {"electrons_per_atom": 5.3, "centre_eV": -2.34, "lower_mark_eV": -3.8, "upper_mark_eV": -1.3}}, "shares_within_0.3_eV_of_the_valence_band_top_percent": {"Np 5f": 75, "Cl 3p": 23, "the rest": 2}, "shares_within_0.3_eV_of_the_conduction_band_bottom_percent": {"Np 5f": 86, "Cl 3p": 11, "the rest": 2}, "shares_of_the_highest_filled_state_percent": {"Np 5f": 71, "Cl 3p": 27, "the rest": 1}, "shares_of_the_lowest_empty_state_percent": {"Np 5f": 88, "Cl 3p": 9, "the rest": 4}, "other_spins_edge_below_the_valence_band_top_eV": 0.46, "other_spins_edge_above_the_conduction_band_bottom_eV": 0.59, "top_and_bottom_have_opposite_spins": false}, "structure": {"cell": {"a": 6.281, "b": 8.07, "c": 9.212, "alpha": 67.65, "beta": 79.26, "gamma": 76.22}, "sites": [["Hg", "2i", 0.4329, 0.3849, 0.1316], ["Np", "1a", 0, 0, 0], ["Np", "1g", 0, 0.5, 0.5], ["Cl", "2i", 0.0488, 0.2627, 0.0733], ["Cl", "2i", 0.1886, 0.7563, 0.261], ["Cl", "2i", 0.2649, 0.5007, 0.6727], ["Cl", "2i", 0.2857, 0.2405, 0.4161], ["Cl", "2i", 0.3796, 0.9887, 0.8362]], "relaxed_in": "r²SCAN+rVV10", "starting_structure": "a calculated one from the Alexandria database"}, "ground_state": {"method": "r²SCAN+rVV10", "program": "our DFT code", "energy_above_hull_meV_per_atom": 72, "magnetic_order": "ferromagnetic", "kind_of_order_is_decided_in_this_method": false}, "notes_on_the_results": {"notes": ["Part of Np 6d lies far down, among the s bands, which pull its lower mark down to −14.7 eV, and can pull its centre too, which comes out at −5.25 eV, so neither is given as a value.", "Energies are from the valence-band top, and states are counted down to −12 eV, or −17 for Hg 5d, Np 6d and Cl 3p. A shell may have gaps between its marks, so its centre is a mean and needn't be a level. Weight in a distant band can pull a mark far out, and the centre too.", "The remaining notes are on the crystal's structure and ground state.", "The crystal's relaxation moved far from the starting structure.", "The magnetic order is undecided, since the lowest states are too close to rank with confidence."]}, "run_times": {"this_property": ["Our DFT code, r²SCAN+rVV10 single point with density of states (14 atoms, 48 k-points, 504-point k-mesh for the density of states, spin-polarised): 4.0 min on 16 vCPUs (Intel Xeon)."]}}